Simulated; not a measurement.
{"formula": "CuInGa4Se8", "space_group": "P-42m", "property": "effective masses", "method": {"name": "r²SCAN+rVV10 without spin–orbit coupling or phonons, as the bare bands' conductivity masses, averaged over each edge's carriers at 300 K", "program": "The DFT code and BoltzTraP2 26.3.1"}, "notes": ["A carrier's mass is the harmonic mean over directions.", "The distance to the next band is the least at one k-point, among the states within 0.1 eV of the edge.", "Spin–orbit coupling splits a degenerate valence top, and can make the holes' density-of-states mass lighter.", "The remaining notes are on the crystal's structure and ground state.", "r²SCAN+rVV10 puts Cu's and Ag's filled d levels too high, so such a compound's gap is typically 0.6 to 1.1 eV too narrow, and can close."], "caution": "Some of these results are doubtful; see the notes after them.", "structure": {"cell": {"a": 5.459, "c": 11.344}, "sites": [["Cu", "1a", 0, 0, 0], ["In", "1b", 0.5, 0.5, 0.5], ["Ga", "4m", 0, 0.5, 0.2376], ["Se", "4n", 0.2212, 0.2212, 0.3729], ["Se", "4n", 0.2634, 0.2634, 0.8862]], "relaxed_in": "r²SCAN+rVV10", "starting_structure": "a calculated one, made by putting other elements into a structure from the Materials Project or the Crystallography Open Database and relaxing it with the learned potential PET-OMat"}, "values": {"electron_mass_mₑ": 0.15, "electron_masses_by_direction_mₑ": {"in the ab plane": 0.14, "along c": 0.16}, "electron_density_of_states_mass_mₑ": 0.14, "effective_density_of_conduction_states_at_300_K_per_cm3": 1.3e+18, "conduction_bottom_at": "Γ", "distance_to_the_next_conduction_band_eV": 0.73, "hole_mass_mₑ": 1.3, "hole_masses_by_direction_mₑ": {"in the ab plane": 0.89, "along c": 15}, "hole_density_of_states_mass_mₑ": 4.8, "effective_density_of_valence_states_at_300_K_per_cm3": 2.6e+20, "valence_top_at": "A", "distance_to_the_next_valence_band_eV": 0.0}, "ground_state": {"method": "r²SCAN+rVV10", "program": "dft", "energy_above_hull_meV_per_atom": 8, "magnetic_order": "none"}, "notes_on_the_results": {"notes": ["Two bands meet at the valence top, to within 5 meV.", "The gap of these bands, 0.73 eV, is well under HSE06's with spin–orbit coupling, 1.39, so a light band's mass is probably too light."], "on_the_method": {"known_error": "These bands' gap is far from HSE06's, which our tests don't cover, and a light band's mass can then be off by a factor of two or more."}}, "run_times": {"this_property": ["r²SCAN+rVV10 single point with band energies, 6 runs (14 atoms, 64 k-points): from 11 s (bands at 30 k-points) to 62 s (bands at 320 k-points) on 16 vCPUs (AMD EPYC), summing to 3.9 min.", "r²SCAN+rVV10 single point with band energies (14 atoms, 64 k-points, bands at 1 k-point): 11 s on 4 vCPUs (AMD EPYC).", "BoltzTraP2, band interpolation and Boltzmann transport (14 atoms, 5 bands, 614 irreducible k-points): 14 s on 4 vCPUs (AMD EPYC).", "Together these used 65 vCPU-minutes."]}}